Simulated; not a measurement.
{"formula": "K3OBr", "space_group": "Pm-3m", "property": "infrared spectrum", "method": {"name": "r²SCAN+rVV10, from the harmonic vibrations at Γ and the Born charges, with the response to a field in r²SCAN", "program": "dft", "known_error": "In our tests of r²SCAN on 200 measured infrared and Raman lines of 41 crystals, half of the frequencies were within 1.6% and nine in ten within 7%, soft ones worst, but no intensity was compared with a measurement."}, "notes": ["By symmetry, the optical modes are 3T1u, seen in infrared spectra alone; and T2u, seen in neither.", "Only a few kinds of bond are examined in naming a mode's motion, so it may also stretch others.", "The lines are at their harmonic, transverse frequencies. Stability away from Γ wasn't calculated. Intensities are areas, averaged over directions and for a mole of the formula as it's written. A relative one has the largest as 100, and is null where symmetry forbids the line. Only the main shares of the kinetic energy are given.", "The remaining notes are on the crystal's structure and ground state.", "The gap in r²SCAN+rVV10 is typically 20 to 30% too narrow, by our tests."], "values": {"infrared_active_lines": 3, "strongest_line_cm-1": 270, "its_intensity_km_per_mol": 874, "total_intensity_km_per_mol": 1250, "highest_polar_longitudinal_frequency_cm-1": 346, "lines": [{"frequency_cm-1": 51, "symmetry": "T2u", "relative_intensity": null, "raman_active": false, "kinetic_energy": "K 100%"}, {"frequency_cm-1": 63, "symmetry": "T1u", "relative_intensity": 18, "raman_active": false, "kinetic_energy": "Br 60%, K 39%"}, {"frequency_cm-1": 127, "symmetry": "T1u", "relative_intensity": 24, "raman_active": false, "kinetic_energy": "K 72%, O 26%"}, {"frequency_cm-1": 270, "symmetry": "T1u", "relative_intensity": 100, "raman_active": false, "kinetic_energy": "O 66%, K 34%", "motion": "stretches K–O"}]}, "structure": {"cell": {"a": 5.149}, "sites": [["K", "3c", 0, 0.5, 0.5], ["O", "1b", 0.5, 0.5, 0.5], ["Br", "1a", 0, 0, 0]], "relaxed_in": "r²SCAN+rVV10", "starting_structure": "a calculated one from the Materials Project"}, "ground_state": {"method": "r²SCAN+rVV10", "program": "dft", "energy_above_hull_meV_per_atom": 3, "magnetic_order": "none"}, "notes_on_the_results": {"notes": ["The Born charges, as means over directions and each element's atoms, are 1.13 for K, −2.23 for O and −1.16 for Br. A flat surface's strongest phonon polariton, at which the permittivity is −1, lies at 326 cm⁻¹."]}, "run_times": {"this_property": ["r²SCAN+rVV10 finite-difference Γ-point phonons with their ground state, 2 runs (5 atoms): 11 s (256 k-points) and 20 s (686 k-points) on 16 vCPUs (AMD EPYC).", "r²SCAN DFPT permittivity and Born charges with their ground state (5 atoms, 256 k-points, further k-points of its own for the field's response): 19 s on 4 vCPUs (AMD EPYC).", "Together these used 9.5 vCPU-minutes."]}}